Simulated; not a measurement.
{"formula": "Hf3O3N2", "space_group": "Cmc2_1", "property": "orbital make-up of the electronic states", "method": {"name": "r²SCAN, with Löwdin's projections of the states", "program": "our DFT code", "known_error": "In our tests on 61 crystals, our DFT code and VASP agreed within 0.05 eV on a centre and 1 point on a share nine times in ten, but another choice of orbitals often changes a share by 10 to 60% of itself, and typically moves a centre by 0.1 eV, or by 0.3 for an early metal's d and 0.7 for a metal's p."}, "notes": ["Our DFT code projects the states on free atoms' orbitals, made orthogonal by Löwdin's method, and our own script averages over energy, so counts and shares are approximate.", "A shell's centre is the mean energy of the middle 80% of its filled states, over all its element's atoms, and its marks are the means around their 10% and 90% points. Its count includes its share of the bonds, so a formally empty shell has one too.", "What a shell has below the lowest energy that is counted, as in the 2s bands of N, O and F, is left out, so its count can be short.", "Energies are from the valence-band top, and states are counted down to −12 eV. A shell may have gaps between its marks, so its centre is a mean and needn't be a level. Weight in a distant band can pull a mark far out, and the centre too.", "The shares of the highest filled and the lowest empty state are means over any states that are degenerate with them. Those within 0.3 eV can differ, since a flatter band nearby can outweigh that state.", "The rest of the states lies in shells that aren't named, such as most elements' outer s, or in no orbital, as between the atoms. Most metals' empty p shells aren't projected on, so their neighbours' counts and shares take in part of that weight.", "These states are calculated without spin–orbit coupling, which would split Hf 5d.", "The remaining notes are on the crystal's structure and ground state.", "The gap in r²SCAN is typically 20 to 30% too narrow, by our tests."], "values": {"filled_shells": {"Hf 5d": {"electrons_per_atom": 1.8, "centre_eV": -3.45, "lower_mark_eV": -5.5, "upper_mark_eV": -0.9}, "O 2p": {"electrons_per_atom": 4.9, "centre_eV": -3.96, "lower_mark_eV": -5.5, "upper_mark_eV": -2.0}, "N 2p": {"electrons_per_atom": 4.2, "centre_eV": -1.49, "lower_mark_eV": -3.8, "upper_mark_eV": -0.3}}, "shares_within_0.3_eV_of_the_valence_band_top_percent": {"N 2p": 78, "Hf 5d": 9, "O 2p": 9, "the rest": 5}, "shares_within_0.3_eV_of_the_conduction_band_bottom_percent": {"Hf 5d": 88, "O 2p": 4, "N 2p": 3, "the rest": 6}, "shares_of_the_highest_filled_state_percent": {"N 2p": 80, "Hf 5d": 8, "O 2p": 8, "the rest": 4}, "shares_of_the_lowest_empty_state_percent": {"Hf 5d": 92, "O 2p": 5, "N 2p": 2, "the rest": 1}}, "structure": {"cell": {"a": 3.939, "b": 10.621, "c": 10.708}, "sites": [["Hf", "4a", 0, 0.1362, 0], ["Hf", "4a", 0, 0.1363, 0.3851], ["Hf", "4a", 0, 0.1847, 0.6949], ["O", "4a", 0, 0.0438, 0.5631], ["O", "4a", 0, 0.2455, 0.2066], ["O", "4a", 0, 0.309, 0.8646], ["N", "4a", 0, 0.0475, 0.8316], ["N", "4a", 0, 0.294, 0.5213]], "relaxed_in": "r²SCAN", "starting_structure": "a calculated one from the Alexandria database"}, "ground_state": {"method": "r²SCAN", "program": "our DFT code", "energy_above_hull_meV_per_atom": 89, "magnetic_order": "none"}, "notes_on_the_results": {"notes": ["The remaining notes are on the crystal's structure and ground state.", "The crystal lies 89 meV per atom above another structure of this formula, one from our own calculations in space group Cmc2_1 too but with its atoms arranged differently."]}, "run_times": {"this_property": ["Our DFT code, r²SCAN single point with density of states (16 atoms, 147 k-points, 1,350-point k-mesh for the density of states): 1.7 min on 16 vCPUs (AMD EPYC)."]}}